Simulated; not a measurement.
{"formula": "Ag3PSe4", "space_group": "Pmn2_1", "property": "quasiparticle band gap", "method": {"name": "G₀W₀ from r²SCAN with the DFT code's correction for the incomplete basis, without phonons or spin–orbit coupling, but for the values that name the coupling", "program": "The DFT code, with the basis correction from", "known_error": "In our tests on 29 compounds of Ag, G₀W₀ from r²SCAN with the basis correction and the self-energy's diagonal alone missed 16 measured band gaps by 0.2 eV on average (by 7% in the median) and by 0.4 at worst, and was too wide in 4 and too narrow in 12. It lay from 0.27 eV below to 0.70 eV above the 13 measured optical gaps, which excitons can lower, and differed from them by 9% in the median. Spin–orbit coupling was included in those tests."}, "notes": ["For the gap with spin–orbit coupling, each band edge is moved as the coupling moves it in r²SCAN.", "Coordinates of k are in the reciprocal axes of the conventional cell."], "caution": "The crystal's structure or ground state is in some doubt; see the notes after the results.", "structure": {"cell": {"a": 7.959, "b": 7.343, "c": 6.674}, "sites": [["Ag", "2a", 0, 0.1622, 0], ["Ag", "4b", 0.2045, 0.2793, 0.3778], ["P", "2a", 0, 0.7984, 0.4077], ["Se", "2a", 0, 0.0645, 0.5694], ["Se", "2a", 0, 0.8105, 0.0744], ["Se", "4b", 0.2252, 0.6372, 0.5032]], "relaxed_in": "r²SCAN", "starting_structure": "a calculated one from the Materials Project"}, "values": {"band_gap_eV": 1.55, "gap_type": "indirect", "valence_top_at": "near k = (0, 0, 0.37)", "conduction_bottom_at": "Γ", "least_direct_gap_eV": 1.67, "least_direct_gap_at": "Γ", "numerical_error_eV": 0.25, "quasiparticle_weight_at_valence_top": 0.76, "quasiparticle_weight_at_conduction_bottom": 0.78, "gap_between_the_same_states_in_r²SCAN_eV": 0.84, "gap_between_the_same_states_with_bare_exchange_eV": 7.0, "band_gap_with_spin_orbit_eV": 1.55, "valence_top_with_spin_orbit_at": "near k = (0, 0.06, 0.35)", "least_direct_gap_with_spin_orbit_eV": 1.67}, "ground_state": {"method": "r²SCAN", "program": "dft", "energy_above_hull_meV_per_atom": 2, "band_gap_eV": 0.84, "magnetic_order": "none"}, "notes_on_the_results": {"notes": ["On 32 k-points, with the screening and the empty bands cut off at 100 eV, G₀W₀'s gap is an unconverged 1.37 eV between the final edge states. Extrapolating the mesh, from 16 and 32 points, changes that by +0.02 eV. The DFT code's own correction for the incomplete basis, taken from two further runs on that finer mesh, one without it and one with it and with the program's own choice of bands and screening cutoff, changes it by +0.17 eV. An edge lies between the mesh's points, where the correction is interpolated. The numerical error is about ±0.25 eV, mostly from the basis. The basis's share of that error isn't measured for this crystal, but is taken as 40% of the correction, and at least 0.25 eV.", "The compact d levels of Ag converge very slowly with the basis in GW, so where they form a band edge, the gap rests on the DFT code's correction for that basis, and may be off by a few tenths of an eV.", "Spin–orbit coupling changes r²SCAN's gap by under 0.02 eV.", "As is usual, this G₀W₀ takes only the self-energy's diagonal, and linearises the quasiparticle equation. The weights Z are from the runs without the basis correction.", "The DFT code gives the quasiparticle levels and their correction for the basis, and our own scripts extrapolate them in k-points and interpolate them onto a denser mesh of k-points.", "The remaining notes are on the crystal's structure and ground state.", "The crystal's relaxation moved far from the starting structure."]}, "run_times": {"this_property": ["G₀W₀@r²SCAN quasiparticle energies with their ground state (16 atoms, 16 k-points, 1,012 bands, 100 eV screening cutoff): 54 s on 16 vCPUs (AMD EPYC).", "G₀W₀@r²SCAN quasiparticle energies with their ground state (16 atoms, 32 k-points, 1,012 bands, 100 eV screening cutoff): 33 s on 60 vCPUs (AMD EPYC).", "r²SCAN single point with band energies, 2 runs (16 atoms, 72 k-points): 44 s (bands at 7 k-points) and 44 s (bands at 2 k-points) on 4 vCPUs (Intel Xeon).", "G₀W₀@r²SCAN quasiparticle energies without the basis correction, with their ground state (16 atoms, 32 k-points, 1,012 bands, 100 eV screening cutoff): 7.4 min on 4 vCPUs (Intel Xeon).", "G₀W₀@r²SCAN quasiparticle energies with the basis correction, with their ground state (16 atoms, 32 k-points, 636 bands, 100 eV screening cutoff): 6.0 min on 4 vCPUs (Intel Xeon).", "r²SCAN+SOC single point with band energies (16 atoms, 48 k-points, with a search for the band edges over many further k-points): 4 s on one H100 GPU.", "Together these used 1.8 vCPU-hours and 4 s of an H100."]}}